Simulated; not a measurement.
{"formula": "Bi2HgNpO8", "space_group": "Cmmm", "property": "plasma frequency and Fermi velocity", "method": {"name": "r²SCAN", "program": "The DFT code and BoltzTraP2 26.3.1", "known_error": "In our tests on 28 metals, its plasma frequencies missed the measured ones by 13% in the median and were mostly too high, most of all in the magnets Fe and FeSn, at 1.7 and 2.6 times the measured."}, "notes": ["BoltzTraP2 interpolated the bands from 203 irreducible k-points. The sums over the Fermi surface are at 300 K, without spin–orbit coupling. The plasma frequency is Drude's, unscreened. All electrons are taken to have one mean free path λ, which isn't calculated. Correlations that make electrons heavier are left out.", "In reality an actinide's 5f bands are much changed by spin–orbit coupling and by correlation, which are left out, so these figures are only a rough guide wherever those bands reach the Fermi level."], "values": {"plasma_frequency_eV": 1.98, "rms_fermi_velocity_1e5_m_per_s": 3.99, "resistivity_times_mean_free_path_1e-16_ohm_m2": 50.1, "lowest_plasma_frequency_eV": 1.73, "highest_plasma_frequency_eV": 2.29, "resistivity_times_mean_free_path_along_best_axis_1e-16_ohm_m2": 40.3, "resistivity_times_mean_free_path_along_worst_axis_1e-16_ohm_m2": 63.7}, "structure": {"cell": {"a": 6.906, "b": 7.209, "c": 7.365}, "sites": [["Bi", "4k", 0, 0, 0.2483], ["Hg", "2b", 0.5, 0, 0], ["Np", "2c", 0.5, 0, 0.5], ["O", "4g", 0.1993, 0, 0], ["O", "4h", 0.1979, 0, 0.5], ["O", "8n", 0, 0.3132, 0.3027]], "relaxed_in": "r²SCAN", "starting_structure": "a calculated one from the Alexandria database"}, "ground_state": {"method": "r²SCAN", "program": "dft", "energy_above_hull_meV_per_atom": 114, "magnetic_order": "none"}, "notes_on_the_results": {"notes": ["The plasma frequency is 2.29 eV along c, 1.89 along a and 1.73 along b, with a root mean square of 1.98. On their own k-mesh, these sums have 0.14 states per eV and atom at the Fermi level.", "The resistivity times λ is 40.3 × 10⁻¹⁶ Ω m² along c, 51.6 along a and 63.7 along b, with a harmonic mean of 50.1."]}, "run_times": {"this_property": ["r²SCAN single point with band energies, 3 runs (12 atoms, 256 k-points): from 16 s (bands at 80 k-points) to 28 s (bands at 203 k-points) on 16 vCPUs (Intel Xeon), summing to 65 s.", "BoltzTraP2, band interpolation and Boltzmann transport, 2 runs (12 atoms, 3 bands): 2 s (203 irreducible k-points) and 3 s (80 irreducible k-points) on 4 vCPUs (Intel Xeon).", "Together these used 18 vCPU-minutes."]}}